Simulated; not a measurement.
{"formula": "SrAg2SiSe2S2", "space_group": "C2", "property": "surface energy and band edges", "of": {"face": "(1 0 0)", "termination": "Ag, with SeS at 0.28 Å beneath it as cut"}, "method": {"name": "r²SCAN on a slab, with HSE06 for the band edges that are marked so", "program": "dft", "known_error": "In our tests on ten faces, ionisation energies were on average 0.4 eV off in HSE06 and 0.8 in r²SCAN, and up to 1.1 and 1.7 too low (MgO), and seven faces' affinities 0.3 and 0.4 eV off on average, and up to 0.9 and 1.2; the surface energy is untested."}, "notes": ["The cut breaks 4.1 Ag–S (2.71 Å), 4.1 Ag–Se (2.88 Å), 4.1 Sr–S (3.21 Å) and 4.1 Sr–Se (3.21 Å) bonds per nm², for the two new faces together.", "The slab is bare and stoichiometric. A learned potential (PET-OMat) chose its cut and starting positions, from which r²SCAN relaxed it, with its middle held. A reconstruction may have been missed.", "The remaining notes are on the crystal's structure and ground state.", "r²SCAN puts Cu's and Ag's filled d levels too high, so such a compound's gap is typically 0.6 to 1.1 eV too narrow, and can close."], "values": {"surface_energy_J_per_m2": 0.37, "ionisation_energy_eV": 4.58, "electron_affinity_eV": 3.72, "ionisation_energy_hse06_eV": 4.91, "electron_affinity_hse06_eV": 3.56, "gap_at_face_eV": 0.86, "tensile_surface_stress_averaged_over_directions_N_per_m": 1.4, "outer_atoms_move_out_from_slab_middle_A": {"Ag": -0.28}}, "structure": {"cell": {"a": 10.352, "b": 6.9, "c": 7.039, "beta": 131.32}, "sites": [["Ag", "4c", 0.1958, 0, 0.6815], ["Sr", "2a", 0, 1.0045, 0], ["Si", "2b", 0, 0.4922, 0.5], ["Se", "4c", 0.1583, 0.6876, 0.849], ["S", "4c", 0.1621, 0.3183, 0.4833]], "relaxed_in": "r²SCAN", "starting_structure": "a calculated one from the Open Quantum Materials Database", "slab": {"atoms": 40, "thickness_A": 19.4, "surface_cell": {"a": 6.9, "b": 7.04, "gamma": 90.0}}}, "ground_state": {"method": "r²SCAN", "program": "dft", "energy_above_hull_meV_per_atom": 22, "magnetic_order": "none"}, "run_times": {"this_property": ["The learned potential PET-OMat, first guess at the structure, which DFT may not use (8 atoms): 10 s on 4 vCPUs (AMD EPYC).", "The learned potential PET-OMat, screening and relaxations of candidate slabs, 3 runs (at most 128 atoms): from 46 s (1 face) to 3.9 min (12 faces) on 16 vCPUs, summing to 6.6 min.", "r²SCAN relaxation in a fixed cell, 6 runs (cell with vacuum): from 19 s (24 atoms, 12 k-points, 6 steps) to 2.6 min (64 atoms, 12 k-points, 7 steps) on 16 vCPUs, summing to 6.5 min.", "r²SCAN single point, 7 runs: from 8 s (16 atoms, 105 k-points) to 68 s (64 atoms, 15 k-points, cell with vacuum) on 16 vCPUs, summing to 3.5 min.", "r²SCAN single point, 4 runs: from 32 s to 52 s (both of those: 24 atoms, 9 k-points, cell with vacuum) on 4 vCPUs (Intel Xeon), summing to 2.7 min.", "r²SCAN single point with band energies, 3 runs (cell with vacuum): from 54 s (40 atoms, 20 k-points, bands at 16 k-points) to 2.1 min (64 atoms, 15 k-points, bands at 14 k-points) on 16 vCPUs, summing to 4.3 min.", "r²SCAN single point with band energies (8 atoms, 100 k-points, bands at 1 k-point): 8 s on 4 vCPUs (Intel Xeon).", "HSE06 single point with band energies (8 atoms, 100 k-points, bands at 1 k-point): 37 s on 16 vCPUs (AMD EPYC).", "HSE06 single point (8 atoms, 100 k-points): 83 s on 16 vCPUs (AMD EPYC).", "HSE06 single point, 2 runs (24 atoms, 9 k-points, cell with vacuum): 43 to 79 s each on 16 vCPUs.", "Together these used 6.9 vCPU-hours.", "These runs were for 3 cuts of its faces together."]}}